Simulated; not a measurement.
{"formula": "Hf3NiRh2Al3", "space_group": "P-62m", "property": "Bader charges", "method": {"name": "r²SCAN, with Bader's analysis of the density", "program": "our DFT code", "known_error": "In our tests on over 100 crystals, our DFT code's and VASP's mean charges of an element differed by 0.01 e in the median, and by about 0.3 e at most, in perchlorates, where our DFT code's match a calculation with all the electrons."}, "notes": ["A Bader charge is not an oxidation state: in a salt it's usually smaller, and in an alloy it also counts how the atoms share the space.", "Our own script averages the atoms' charges, and gives any maximum of the density on a bond between two like atoms of a non-metal or metalloid to those atoms.", "Electrons between the atoms, as in an electride, count as an atom's unless the density has a maximum there.", "The values leave out spin–orbit coupling."], "values": {"mean_charges_e": {"Hf": 1.59, "Ni": -3.06, "Rh": -2.58, "Al": 1.15}, "mean_basin_volumes_Å3": {"Hf": 13.8, "Ni": 24.4, "Rh": 25.4, "Al": 10.1}}, "structure": {"cell": {"a": 7.132, "c": 3.339}, "sites": [["Hf", "3f", 0.4016, 0, 0], ["Ni", "1a", 0, 0, 0], ["Rh", "2d", "1/3", "2/3", 0.5], ["Al", "3g", 0.7513, 0, 0.5]], "relaxed_in": "r²SCAN", "starting_structure": "a calculated one from the Open Quantum Materials Database"}, "ground_state": {"method": "r²SCAN", "program": "our DFT code", "energy_above_hull_meV_per_atom": 0, "magnetic_order": "none"}, "run_times": {"this_property": ["Our DFT code, r²SCAN single point with Bader charges (9 atoms, 686 k-points): 44 s on 4 vCPUs (AMD EPYC)."]}}